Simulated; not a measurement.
{"formula": "Sc10Ge3As3", "space_group": "P-62m", "property": "orbital make-up of the electronic states", "method": {"name": "r²SCAN, with Löwdin's projections of the states", "program": "our DFT code", "known_error": "In our tests on 61 crystals, our DFT code and VASP agreed within 0.05 eV on a centre and 1 point on a share nine times in ten, but another choice of orbitals often changes a share by 10 to 60% of itself, and typically moves a centre by 0.1 eV, or by 0.3 for an early metal's d and 0.7 for a metal's p."}, "notes": ["Our DFT code projects the states on free atoms' orbitals, made orthogonal by Löwdin's method, and our own script averages over energy, so counts and shares are approximate.", "A shell's centre is the mean energy of the middle 80% of its filled states, over all its element's atoms, and its marks are the means around their 10% and 90% points. Its count includes its share of the bonds, so a formally empty shell has one too.", "Energies are from the Fermi level, and states are counted down to −17 eV. A shell may have gaps between its marks, so its centre is a mean and needn't be a level. Weight in a distant band can pull a mark far out, and the centre too.", "Densities of states are of both spins, and are converged to about 5%, except beside narrow peaks and in dips. Those at the Fermi level are averaged over about 0.1 eV, so beside a steep edge they take in its tail.", "The rest of the states lies in shells that aren't named, such as most elements' outer s, or in no orbital, as between the atoms. Most metals' empty p shells aren't projected on, so their neighbours' counts and shares take in part of that weight.", "The d shell of Sc is wide enough to take in part of the neighbours' states, so its weight in the filled states and at the Fermi level can be too high."], "values": {"filled_shells": {"Sc 3d": {"electrons_per_atom": 1.9, "centre_eV": -1.9, "lower_mark_eV": -5.9, "upper_mark_eV": -0.2}, "Ge 4s": {"electrons_per_atom": 1.4, "centre_eV": -8.91, "lower_mark_eV": -9.3, "upper_mark_eV": -6.9}, "Ge 4p": {"electrons_per_atom": 3.4, "centre_eV": -2.61, "lower_mark_eV": -4.7, "upper_mark_eV": -1.5}, "As 4s": {"electrons_per_atom": 1.6, "centre_eV": -11.81, "lower_mark_eV": -12.2, "upper_mark_eV": -9.9}, "As 4p": {"electrons_per_atom": 4.0, "centre_eV": -3.8, "lower_mark_eV": -5.1, "upper_mark_eV": -2.1}}, "states_at_the_fermi_level_per_eV_per_atom": 0.63, "mean_states_per_eV_per_atom_in_ranges_from_the_fermi_level": {"−1.5 to 0 eV": 0.41, "−0.3 to 0 eV": 0.54, "0 to 0.3 eV": 0.82, "0 to 1.5 eV": 0.84}, "shares_at_the_fermi_level_percent": {"Sc 3d": 90, "Ge 4p": 2, "As 4p": 1, "the rest": 7}, "states_at_the_fermi_level_per_eV_per_atom_of_its_element": {"Sc 3d": 0.91, "Ge 4s": 0.004, "Ge 4p": 0.059, "As 4s": 0.004, "As 4p": 0.042}}, "structure": {"cell": {"a": 7.926, "c": 5.806}, "sites": [["Sc", "3f", 0.2445, 0, 0], ["Sc", "3g", 0.7546, 0, 0.5], ["Sc", "4h", "1/3", "2/3", 0.2501], ["Ge", "3f", 0.6107, 0, 0], ["As", "3g", 0.3878, 0, 0.5]], "relaxed_in": "r²SCAN", "starting_structure": "a calculated one from the Alexandria database"}, "ground_state": {"method": "r²SCAN", "program": "our DFT code", "energy_above_hull_meV_per_atom": 3, "magnetic_order": "none"}, "notes_on_the_results": {"notes": ["Within 1.5 eV of the Fermi level the density of states, per eV and atom and averaged over about 0.1 eV, is highest (1.19) at +1.05 eV. Within 1.5 eV of the Fermi level it is lowest (0.11) at −1.15 eV."]}, "run_times": {"this_property": ["Our DFT code, r²SCAN single point with density of states (16 atoms, 150 k-points, 1,200-point k-mesh for the density of states): 53 s on 16 vCPUs (AMD EPYC)."]}}